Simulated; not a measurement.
{"formula": "Cr2MnRuN", "space_group": "Amm2", "property": "plasma frequency and Fermi velocity", "method": {"name": "r²SCAN", "program": "The DFT code and BoltzTraP2 26.3.1", "known_error": "In our tests on 28 metals, its plasma frequencies missed the measured ones by 13% in the median and were mostly too high, most of all in the magnets Fe and FeSn, at 1.7 and 2.6 times the measured."}, "notes": ["BoltzTraP2 interpolated the bands from 295 irreducible k-points. The sums over the Fermi surface are at 300 K, without spin–orbit coupling. The plasma frequency is Drude's, unscreened. All electrons are taken to have one mean free path λ, which isn't calculated. Correlations that make electrons heavier are left out.", "These are the figures of the magnetic order that is given, and can change much with that order.", "The remaining notes are on the crystal's structure and ground state.", "r²SCAN can give a metal moments that are too large, or that the real one lacks, and can choose the wrong order.", "r²SCAN puts the magnetic metals Cr, Fe and Co too low in energy beside many of their compounds, so this crystal's energy above the hull may be too high."], "structure": {"cell": {"a": 3.913, "b": 5.494, "c": 5.483}, "sites": [["Cr", "4d", 0, 0.2408, 0], ["Mn", "2b", 0.5, 0, 0.2867], ["Ru", "2b", 0.5, 0, 0.7822], ["N", "2a", 0, 0, 0.2591]], "relaxed_in": "r²SCAN", "starting_structure": "a calculated one from the Alexandria database"}, "values": {"plasma_frequency_eV": 2.9, "rms_fermi_velocity_1e5_m_per_s": 2.6, "resistivity_times_mean_free_path_1e-16_ohm_m2": 16.2, "lowest_plasma_frequency_eV": 2.28, "highest_plasma_frequency_eV": 3.37, "resistivity_times_mean_free_path_along_best_axis_1e-16_ohm_m2": 13.0, "resistivity_times_mean_free_path_along_worst_axis_1e-16_ohm_m2": 24.3}, "ground_state": {"method": "r²SCAN", "program": "dft", "energy_above_hull_meV_per_atom": 213, "magnetic_order": "antiferromagnetic"}, "notes_on_the_results": {"notes": ["The plasma frequency is 3.37 eV along a, 2.94 along c and 2.28 along b, with a root mean square of 2.90. On their own k-mesh, these sums have 0.56 states per eV and atom at the Fermi level.", "The resistivity times λ is 13.0 × 10⁻¹⁶ Ω m² along a, 15.0 along c and 24.3 along b, with a harmonic mean of 16.2.", "The remaining notes are on the crystal's structure and ground state.", "The crystal's relaxation began in space group P4/mmm with 5 atoms in the primitive cell, and didn't keep that symmetry.", "Against the structure on which the magnetic orders were first compared, the lowest one's relaxation shifts atoms by up to 0.11 Å."]}, "run_times": {"this_property": ["r²SCAN single point with band energies, 3 runs (10 atoms, 800 k-points, spin-polarised): from 22 s (bands at 116 k-points) to 38 s (bands at 320 k-points) on 16 vCPUs (AMD EPYC), summing to 95 s.", "BoltzTraP2, band interpolation and Boltzmann transport, 2 runs (10 atoms, 16 bands): 7 s (116 irreducible k-points) and 8 s (295 irreducible k-points) on 4 vCPUs (AMD EPYC).", "Together these used 26 vCPU-minutes."]}}